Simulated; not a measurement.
{"formula": "V4OF11", "space_group": "P1", "property": "band gap and magnetic moments under pressure", "method": {"name": "r²SCAN+U (U = 1 eV on V), from cells of slightly less and more volume with the shape and atoms relaxed, at 0 K", "program": "dft", "known_error": "In our tests of r²SCAN on nine mostly stiff crystals without moments, the gap's dE/d ln V was on average 1.0 eV from the measured one and its dE/dP 7 meV per GPa, though a soft crystal's error per GPa can be many times that, and those tests say nothing of a magnet's slopes."}, "notes": ["The remaining notes are on the crystal's structure and ground state.", "In our tests on five chlorides and bromides, the gap in r²SCAN with a U was up to 1.5 eV too narrow. We have tested no fluoride, whose gap may be several eV too narrow.", "r²SCAN+U can choose the wrong magnetic order, or give one to a crystal that really has none."], "caution": "Some of these results are doubtful; see the notes after them.", "values": {"gap_slope_with_pressure_meV_per_GPa": -28.9, "gap_slope_with_log_volume_eV": 0.7, "least_direct_gap_slope_with_log_volume_eV": null, "log_moment_slope_with_log_volume": 0.04, "hydrostatic_bulk_modulus_GPa": 24.1}, "structure": {"cell": {"a": 5.057, "b": 5.359, "c": 7.389, "alpha": 93.28, "beta": 90.02, "gamma": 90.48}, "sites": [["V", "1a", 0, 0, 0], ["V", "1a", -0.0017, 0.0002, 0.5007], ["V", "1a", 0.4717, 0.4816, 0.506], ["V", "1a", 0.5008, 0.5011, 0.0008], ["O", "1a", 0.222, 0.2933, 0.545], ["F", "1a", 0.108, 0.9891, 0.2499], ["F", "1a", 0.1914, 0.6834, 0.9418], ["F", "1a", 0.296, 0.7971, 0.5584], ["F", "1a", 0.3099, 0.1828, 0.9425], ["F", "1a", 0.389, 0.5013, 0.2496], ["F", "1a", 0.6133, 0.5055, 0.7508], ["F", "1a", 0.689, 0.8199, 0.057], ["F", "1a", 0.7057, 0.2017, 0.4402], ["F", "1a", 0.7839, 0.6939, 0.4513], ["F", "1a", 0.81, 0.3177, 0.0568], ["F", "1a", 0.887, 0.0044, 0.7498]], "relaxed_in": "r²SCAN+U (U = 1 eV on V)", "starting_structure": "a calculated one from the Materials Project"}, "ground_state": {"method": "r²SCAN+U", "program": "dft", "energy_above_hull_meV_per_atom": 1, "band_gap_eV": 1.09, "magnetic_order": "ferromagnetic"}, "notes_on_the_results": {"notes": ["With 2% less and more volume (steps of 0.02 in ln V), and the shape and atoms relaxed, in the same magnetic order, the pressure changes by +0.51 and −0.45 GPa, which is a bulk modulus of 24.1 GPa. Each 1% of volume changes a by 0.54%, b by 0.10% and c by 0.32%, and the angles too.", "The r²SCAN+U gap changes by −11 meV when squeezed and by +17 meV when stretched, so dE/d ln V is 0.70 eV and dE/dP is −28.9 meV per GPa.", "The least direct gap is given no slope, since the cell folds the bands of a smaller one.", "The integral of the spin density's size, which is 0.48 μB per atom, changes by −0.08% when squeezed and by +0.08% when stretched, so d ln m/d ln V is 0.04. The net moment doesn't change.", "A slope of under 1 eV in the volume is within the method's error, so even its sign is unsure."]}, "run_times": {"this_property": ["r²SCAN+U relaxation in a fixed cell, 9 runs (16 atoms, 192 k-points, spin-polarised): from 1.7 min (4 steps) to 5.3 min (7 steps) on 16 vCPUs (AMD EPYC), summing to 27 min.", "r²SCAN+U single point with band energies, 3 runs (16 atoms, 192 k-points, bands at 95 k-points, spin-polarised): 57 to 67 s each on 16 vCPUs (AMD EPYC), summing to 3.0 min.", "Together these used 7.9 vCPU-hours."]}}